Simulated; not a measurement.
{"formula": "Ce2YbPdPt2Sn3", "space_group": "Amm2", "property": "magnetic ground state among collinear orders", "method": {"name": "r²SCAN", "program": "dft", "known_error": "On compounds of Ce, Yb and the actinides in our tests, it told rightly whether a magnet has a net moment or is an antiferromagnet in 29 of 41, and gave moments to 30 of 43 that have no magnetic order. Its competing phases and elements may have used any of our builds. Put on one zero, their energies agreed within 0.13 meV per atom in nine of ten, but about one magnetic run in fifty ended in another state."}, "notes": ["The moments are spins alone, and a site's is that within a sphere whose radius is about 0.4 of its atom's shortest bond.", "The values with spin–orbit coupling rest on a further run, with no atom moved and the spins started along c. All the others leave it out. A small change in Ce's spin doesn't show that the coupling matters little.", "r²SCAN leaves the 4f electron of trivalent Ce at the Fermi level, which can make an insulator a metal. A partly filled 4f shell has several states in r²SCAN, and a calculation can end in one that is up to 0.1 eV per atom above the lowest. r²SCAN binds trivalent Yb too weakly, by about 0.6 eV for each Yb atom beyond its usual error, and divalent YbCl₂ by 0.4, in our tests against measurement. It also puts Yb's filled 4f levels too high, which narrows the gap of a compound of divalent Yb or closes it.", "r²SCAN can give a metal moments that are too large, or that the real one lacks, and can choose the wrong order.", "The moment on Ce is the spin alone, without the orbital moment, which opposes the spin and is usually larger."], "caution": "Some of these results are doubtful; see the notes after them.", "values": {"magnetic_order": "antiferromagnetic", "kind_of_order_is_decided_in_this_method": false, "net_moment_μB_per_formula_unit": 0.0, "site_moments_μB": {"Ce": [0.91, -0.91], "Yb": [0.25, -0.25]}, "with_spin_orbit": {"sizes_of_spin_moments_μB": {"Ce": 0.87, "Yb": 0.16}}, "without_it_on_the_same_k_points": {"sizes_of_spin_moments_μB": {"Ce": 0.91, "Yb": 0.25}}, "list_of_orders": [{"order": "spins opposed in all of the Ce–Ce pairs at 3.92 Å, none at 4.13 Å and all at 5.46 Å", "energy_meV_per_magnetic_atom": -31}, {"order": "the ground state's order (spins opposed in half of the Ce–Ce pairs at 3.92 Å, all at 4.13 Å and all at 5.46 Å)", "energy_meV_per_magnetic_atom": -31}, {"order": "spins opposed in none of the Ce–Ce pairs at 3.92 Å, none at 4.13 Å and all at 5.46 Å", "energy_meV_per_magnetic_atom": -30}, {"order": "spins opposed in all of the Ce–Ce pairs at 3.92 Å, none at 4.13 Å and none at 5.46 Å", "energy_meV_per_magnetic_atom": -30}, {"order": "parallel spins", "energy_meV_per_magnetic_atom": 0}]}, "structure": {"cell": {"a": 4.129, "b": 13.077, "c": 7.546}, "sites": [["Ce", "4d", 0, 0.2084, 0], ["Yb", "2a", 0, 0, 0.3792], ["Pd", "2a", 0, 0, 0.7913], ["Pt", "4e", 0.5, 0.1675, 0.2888], ["Sn", "2b", 0.5, 0, 0.0476], ["Sn", "4e", 0.5, 0.1231, 0.662]], "relaxed_in": "r²SCAN", "starting_structure": "a calculated one from the Open Quantum Materials Database"}, "ground_state": {"method": "r²SCAN", "program": "dft", "energy_above_hull_meV_per_atom": 0}, "notes_on_the_results": {"notes": ["By their coarse meshes of k-points, the list's energies can be several meV off.", "The magnetic order is undecided, since the lowest states are too close to rank with confidence. One of them has a net moment of 1.6 μB per formula unit, and the values are for another. Spins are opposed in half of the Ce–Ce pairs at 3.93 Å and in all at 4.13 Å. The spins form (111) layers 1.5 to 2.0 Å apart, two up and two down.", "This is the lowest state found from 13 collinear starts. The list's distances and energies, per Ce, are from rougher runs with fewer k-points, on the structure relaxed from parallel spins. With the two compared states relaxed and with the full k-points, this state lies 1.0 meV per Ce below parallel spins. The list leaves out further states, from −23 up.", "The list's differences are far larger than the final runs', so its states probably have other fillings of the orbitals, and those differences aren't couplings of the spins.", "Spin–orbit coupling takes the ground state's density of states at the Fermi level from 1.06 to 1.55 per eV per atom. So large a change may come from a sharp peak, and is then unreliable."]}}